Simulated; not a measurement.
{"formula": "ZnAlPSe", "space_group": "R3m", "property": "point defect", "of": {"defect": "P on Se's site"}, "method": {"name": "DD-RSH-CAM supercell at one k-point, with the atoms held where r²SCAN left them after a search in PBEsol, and corrected for its size", "program": "VASP 6.6.1, with our DFT code for the band gap and the permittivities, and pydefect 0.10.1 for the correction"}, "notes": ["Charges from +1 to −1 were calculated, in a supercell of 48 atoms whose images lie 10.4 Å apart. There, at one mean-value k-point, away from Γ, VASP relaxed nine defect structures with PBEsol, and then, with r²SCAN, the best at each charge that the defect held. A relaxation stops, often at its first step in the second functional, once it is predicted to gain under 4 meV more in the first or 8 meV in the second, and that gain is counted. One that runs out of steps may have up to 50 meV left. The size correction (after Kumagai and Oba) uses a static permittivity of 9.4 to 9.6 by axis.", "The remaining notes are on the crystal's structure and ground state.", "The gap in r²SCAN is typically 20 to 30% too narrow, by our tests."], "caution": "Some of these results are doubtful; see the notes after them.", "structure": {"cell": {"a": 3.924, "c": 19.337}, "sites": [["Zn", "3a", 0, 0, 0], ["Al", "3a", 0, 0, 0.4908], ["P", "3a", 0, 0, 0.1207], ["Se", "3a", 0, 0, 0.617]], "relaxed_in": "r²SCAN", "starting_structure": "a calculated one, made by putting other elements into a structure from the Materials Project or the Crystallography Open Database and relaxing it with the learned potential PET-OMat"}, "values": {"stable_charges": null, "transition_levels": null}, "ground_state": {"method": "r²SCAN", "program": "our DFT code", "energy_above_hull_meV_per_atom": 9, "magnetic_order": "none"}, "notes_on_the_results": {"notes": ["VASP then ran DD-RSH-CAM on three of the defect's structures and on the perfect cell, with the atoms held. Those are the states that were stable in r²SCAN or might become so, and the hybrid hasn't tested any other charge. The valence-band top is the perfect cell's highest level, moved by r²SCAN's step from its k-point to the true top, and the gap of 3.2 eV is DD-RSH-CAM's by our DFT code. DD-RSH-CAM's share of exact exchange falls from 100% at short range to 15% at long range, which is the inverse of the crystal's electronic permittivity, and is half way between at 0.4 Å.", "Its levels in DD-RSH-CAM aren't settled, since at a charge of 0 a carrier has a wide orbital, which in so small a cell gains up to 0.3 eV too much by exchange with itself.", "Counting from the valence-band top, the study from r²SCAN's energies, in HSE06's gap of 2.9 eV, has (0/−1) at 0.28 eV. That puts (0/−1) 2.63 eV below HSE06's conduction-band bottom.", "These further numbers aren't settled. By DD-RSH-CAM's own states, at +1, 0 and −1, (+1/0) lies 0.16 eV above the valence-band top, and (0/−1) lies 0.59 eV above the valence-band top. The energy of so spread a hole depends on the cell. At its one k-point, the perfect crystal's highest filled level lies 0.10 eV below the valence-band top, and the hole gains up to 0.26 eV by exchange with itself."], "on_the_method": {"known_error": "This sort of defect wasn't checked systematically, but donors' levels deeper than 0.1 eV were 0.4 eV from measured ones on average, and anion vacancies' 0.2 eV."}}, "run_times": {"this_property": ["Our DFT code, r²SCAN DFPT permittivity and Born charges with their ground state (4 atoms, 196 k-points, further k-points of its own for the field's response): 23 s on 4 vCPUs (AMD EPYC).", "Our DFT code, RPA@r²SCAN dielectric matrix at one q-point with its ground state (4 atoms, 4 k-points, 772 empty bands, 150 eV screening cutoff): 8 s on 4 vCPUs (AMD EPYC).", "Our DFT code, DD-RSH-CAM single point (4 atoms, 108 k-points): 16 s on 16 vCPUs (AMD EPYC).", "Our DFT code, r²SCAN single point (4 atoms, 108 k-points): 4 s on 4 vCPUs (Intel Xeon 6975P-C).", "Our DFT code, HSE06 single point (4 atoms, 108 k-points): 13 s on 16 vCPUs (AMD EPYC).", "Our DFT code, r²SCAN single point with band energies (4 atoms, 256 k-points, bands at 4 k-points): 7 s on 4 vCPUs (AMD EPYC).", "Our DFT code, r²SCAN DFPT Γ-point phonons, permittivity and Born charges with their ground state (4 atoms, 196 k-points, further k-points of its own for the field's response): 34 s on 4 vCPUs (AMD EPYC).", "pydefect, finite-size charge corrections, 10 runs: 2 to 3 s each on 4 vCPUs (AMD EPYC), summing to 22 s.", "Its runs, timed or not, include those on the perfect crystal, and the semilocal search for the defect's structures."]}}